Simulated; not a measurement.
{"title": "SiH₃CH₃(g) → SiH₂CH₃* + H*, at the two atoms of one dimer (bare Si and bare Si) on Si(001)-2×1, strained by +3.0% in its plane", "sort": "dissociative adsorption", "process": "epitaxy on Si from the vapour, or its doping, pretreatment or contamination", "equation": "SiH₃CH₃(g) → SiH₂CH₃* + H*", "surface": "Si(001)-2×1, strained by +3.0% in its plane: rows of dimers, eight to a cell. It is clean. The site is the two atoms of one dimer (Si and Si), which are bare. In the equation, * marks a group on the surface.", "molecules": ["methylsilane"], "series": [{"series": "dissociative adsorption, as the strain changes (reaction: SiH₃CH₃(g) → SiH₂CH₃* + H*; crystal: Si; face: (001)-2×1; cover of the other sites: none; at the two atoms of one dimer (bare Si and bare Si))", "what_changes": "the strain", "here": "strained by +3.0% in its plane"}, {"series": "dissociative adsorption, as the reaction changes (crystal: Si; face: (001)-2×1; cover of the other sites: none; strain: strained by +3.0% in its plane; at the two atoms of one dimer (bare Si and bare Si))", "what_changes": "the reaction", "here": "SiH₃CH₃(g) → SiH₂CH₃* + H*"}], "method": {"slab": "The slab has 7 atomic layers, and was built, before its strain, at the bulk's r²SCAN+rVV10 lattice constants. Its lowest two layers are held, as is the underside's ending of H. The top's reconstruction and cover were chosen, and weren't tested against others. For this record DFT relaxed all but the 64 held atoms of the slab's 144 (Si₁₁₂H₃₂), in a periodic cell of 15.84 by 15.84 Å at 90° (2.51 nm²) that is 27.5 Å high.", "dft": "Plane-wave PAW DFT in our DFT code, with a cutoff of 510 eV (around which the plane waves fade out), the single k-point (0.25, 0.25), Gaussian smearing of 0.02 eV and a dipole correction. Each gas is one molecule in a box, at the same cutoff. Structures were converged on r²SCAN+rVV10's own forces, to 0.03 eV/Å unless a doubt says otherwise, by our optimiser, in which a learned potential only chooses the next point. Each energy is then a single point with a search for lower electronic states, magnetic ones included. The values in HSE06-D3(BJ), rev-vdW-DF2 and RPBE are such single points on r²SCAN+rVV10's structures, and not those methods' own minima or saddles. RPBE has no dispersion term, so can put a state that dispersion binds, as it does a large adsorbed molecule, far too high.", "search": "Paths were searched with the potential PET-MAD (PET-MAD-S 1.6, learned from r²SCAN without spin), with D3(BJ) added. From 2 choices of reacting atoms it relaxed 216 poses with the bonds half made, tried to climb from 33 of them to saddles, and drove the bonds from 20 other starts, and found 14 paths, repeats included. Some of those tries were on this slab with its other bare atoms of group IV capped by H, since the potential can let them catch the fragments. A saddle from there was only a first guess on the bare slab. 3 of the lowest paths were then tried in DFT. The record gives one that runs downhill from the gas if there is one, and otherwise the lowest, preferring those without side reactions. Each saddle has a negative curvature in DFT, and was followed down on both sides. A lower path, or another reaction altogether, may exist. Any barrier between the gas and the path's start wasn't searched for in DFT.", "zero_point_terms": "They are harmonic, from the vibrations of 14 atoms at and around the reacting bonds, with all the others held. Each is for r²SCAN+rVV10's own states, and needn't suit a method whose value is between others.", "warnings": "The optimiser's points go through the program's interface for dynamics, which can warn of a trajectory's energy whenever the search jumps to an unrelated structure. A real change of electronic state at a given structure shows against its single point, and is then listed as a doubt."}, "known_errors": ["This sort of step missed our check against measurements. Against 3 measured activation energies of hydrides' and HCl's sticking on Si(001) and Ge(001), with zero-point terms added and the lowest of our mechanisms for each, r²SCAN+rVV10 was off by 0.33 eV on average (98% of their mean size), and too low in each. On the same structures the error was 0.26 eV (77%) in HSE06-D3(BJ), 0.21 eV (62%) in rev-vdW-DF2, 0.19 eV (57%) in RPBE. An apparent activation energy of sticking is only a rough measure of the saddle's energy from the gas.", "In 94 random steps of this kind, a second search with two to four times the tries found a path more than 0.1 eV lower, or one with no barrier, in 6, where barriers averaged 1.0 eV. Six slower ones hadn't ended, and neither search can find a mechanism that wasn't among its routes.", "On our structures, mostly of non-metals, VASP's single points repeated 133 of r²SCAN+rVV10's barriers to 0.008 eV on average (1% of their mean size), and 159 reaction energies to 0.012 eV (1%). A finer k-mesh moved such values by under 0.01 eV on average (under 1%), and by 0.17 eV at most.", "Energies are electronic ones, extrapolated to no smearing, with no zero-point, thermal or entropy terms and no spin–orbit coupling. They hold for this slab and coverage, and the slab's size wasn't varied for this case."], "reacting_bonds": {"site_and_mechanism": "SiH₂CH₃ goes to a surface Si atom and H to the other", "bonds_to_form": ["Si145–Si12", "H150–Si11"], "bonds_to_break": ["Si145–H150"]}, "outcome": "One saddle was found on the path.", "values": [{"quantity": "barrier", "definition": "The energy of the saddle less that of the adsorbed complex. The path itself starts 0.04 eV above the latter, and no barrier between those two was calculated.", "eV": {"r²SCAN+rVV10": 0.24, "HSE06-D3(BJ)": 0.27, "rev-vdW-DF2": 0.31, "RPBE": 0.13}, "agreement": "The slab's 3 methods with dispersion span 0.07 eV, or 29% of r²SCAN+rVV10's value.", "zero_point_term_to_add_eV": {"r²SCAN+rVV10": -0.01}}, {"quantity": "saddle's energy from the gas", "definition": "The energy of the saddle less that of the reactants apart. It's negative where the saddle lies below the gas's level.", "eV": {"r²SCAN+rVV10": -0.38, "HSE06-D3(BJ)": -0.45, "rev-vdW-DF2": -0.26, "RPBE": 0.17}, "agreement": "The slab's 3 methods with dispersion agree on the sign, and span 0.19 eV, or 50% of r²SCAN+rVV10's value. RPBE, without dispersion, has the opposite sign to r²SCAN+rVV10.", "zero_point_term_to_add_eV": {"r²SCAN+rVV10": 0.01}}, {"quantity": "reverse barrier", "definition": "The energy of the saddle less that of the path's end.", "eV": {"r²SCAN+rVV10": 2.02, "HSE06-D3(BJ)": 2.0, "rev-vdW-DF2": 1.9, "RPBE": 1.91}, "agreement": "The slab's 3 methods with dispersion span 0.12 eV, or 6% of r²SCAN+rVV10's value.", "zero_point_term_to_add_eV": {"r²SCAN+rVV10": -0.04}}, {"quantity": "largest rise", "definition": "Each method's own largest rise from one state to a later one, between the reactants and the products, among the states that it calculated. In r²SCAN+rVV10 it's from the adsorbed complex to the saddle.", "eV": {"r²SCAN+rVV10": 0.24, "HSE06-D3(BJ)": 0.27, "rev-vdW-DF2": 0.31, "RPBE": 0.17}, "agreement": "The slab's 3 methods with dispersion span 0.07 eV, or 29% of r²SCAN+rVV10's value.", "zero_point_term_to_add_eV": {"r²SCAN+rVV10": -0.01}}, {"quantity": "adsorption energy", "definition": "The energy of the adsorbed complex less that of the reactants apart. It's negative where the gas binds, before it reacts. Only places near the reacting sites were searched.", "eV": {"r²SCAN+rVV10": -0.62, "HSE06-D3(BJ)": -0.72, "rev-vdW-DF2": -0.57, "RPBE": 0.04}, "agreement": "The slab's 3 methods with dispersion agree on the sign, and span 0.15 eV, or 24% of r²SCAN+rVV10's value. RPBE, without dispersion, has the opposite sign to r²SCAN+rVV10.", "zero_point_term_to_add_eV": {"r²SCAN+rVV10": 0.02}}, {"quantity": "reaction energy", "definition": "The energy of the path's end less that of the reactants apart. It's negative where the step releases energy. The product is the minimum in which this path ends, and may not be the lowest.", "eV": {"r²SCAN+rVV10": -2.4, "HSE06-D3(BJ)": -2.45, "rev-vdW-DF2": -2.17, "RPBE": -1.73}, "agreement": "The slab's 3 methods with dispersion agree on the sign, and span 0.28 eV, or 12% of r²SCAN+rVV10's value. RPBE, without dispersion, has the same sign as r²SCAN+rVV10.", "zero_point_term_to_add_eV": {"r²SCAN+rVV10": 0.05}}], "rate_constants": {"about": "log₁₀ of rates in s⁻¹ over one saddle at one site, by harmonic transition-state theory. Each takes its method's energies, and r²SCAN+rVV10's quantum vibrations of the atoms that the zero-point terms cover, with those under 50 cm⁻¹ raised to that. The spread is that of the methods with dispersion. It isn't the whole error, since tunnelling, other paths, anharmonic motion and the other atoms' entropy are left out. None is given where a barrier is too low for the theory, or from a molecule that the method binds by under 3kT. They haven't been checked against measurements, and aren't rates of growth or etching.", "tables": [{"of": "From the gas over the saddle. It's for a free site and an ideal gas at 1 Torr, and holds while adsorbed molecules mostly desorb again. None is given where they would mostly fill the site.", "rates": [{"celsius": 400, "log10_per_second": {"r²SCAN+rVV10": 4.1, "HSE06-D3(BJ)": 4.7, "rev-vdW-DF2": 3.2, "RPBE": 0.0}, "spread_in_decades": 1.5}, {"celsius": 600, "log10_per_second": {"r²SCAN+rVV10": 3.6, "HSE06-D3(BJ)": 4.1, "rev-vdW-DF2": 2.9, "RPBE": 0.4}, "spread_in_decades": 1.2}, {"celsius": 800, "log10_per_second": {"r²SCAN+rVV10": 3.4, "HSE06-D3(BJ)": 3.7, "rev-vdW-DF2": 2.8, "RPBE": 0.8}, "spread_in_decades": 0.9}, {"celsius": 1000, "log10_per_second": {"r²SCAN+rVV10": 3.2, "HSE06-D3(BJ)": 3.5, "rev-vdW-DF2": 2.8, "RPBE": 1.0}, "spread_in_decades": 0.7}]}, {"of": "From the adsorbed complex over the saddle. The molecule can desorb instead, so this doesn't rank gases by how readily they react.", "rates": [{"celsius": 400, "log10_per_second": {"r²SCAN+rVV10": 10.6, "HSE06-D3(BJ)": 10.4, "rev-vdW-DF2": 10.1, "RPBE": null}, "spread_in_decades": 0.5}, {"celsius": 600, "log10_per_second": {"r²SCAN+rVV10": 11.0, "HSE06-D3(BJ)": 10.8, "rev-vdW-DF2": 10.6, "RPBE": null}, "spread_in_decades": 0.4}, {"celsius": 800, "log10_per_second": {"r²SCAN+rVV10": 11.2, "HSE06-D3(BJ)": 11.1, "rev-vdW-DF2": 10.9, "RPBE": null}, "spread_in_decades": 0.3}, {"celsius": 1000, "log10_per_second": {"r²SCAN+rVV10": 11.4, "HSE06-D3(BJ)": 11.3, "rev-vdW-DF2": 11.1, "RPBE": null}, "spread_in_decades": 0.3}]}, {"of": "Backwards from the path's end over the saddle.", "rates": [{"celsius": 400, "log10_per_second": {"r²SCAN+rVV10": -2.3, "HSE06-D3(BJ)": -2.1, "rev-vdW-DF2": -1.4, "RPBE": -1.4}, "spread_in_decades": 0.9}, {"celsius": 600, "log10_per_second": {"r²SCAN+rVV10": 1.2, "HSE06-D3(BJ)": 1.3, "rev-vdW-DF2": 1.9, "RPBE": 1.8}, "spread_in_decades": 0.7}, {"celsius": 800, "log10_per_second": {"r²SCAN+rVV10": 3.3, "HSE06-D3(BJ)": 3.4, "rev-vdW-DF2": 3.9, "RPBE": 3.9}, "spread_in_decades": 0.6}, {"celsius": 1000, "log10_per_second": {"r²SCAN+rVV10": 4.8, "HSE06-D3(BJ)": 4.9, "rev-vdW-DF2": 5.3, "RPBE": 5.3}, "spread_in_decades": 0.5}]}]}, "notes": ["HSE06-D3(BJ)'s values are less sure, since the program warned of the saddle and the path's end (dispersion reference change)."], "states": {"about": "All of these are r²SCAN+rVV10's, unless a key names another method. An atom's number is its place in the cell, and a bonded neighbour is any atom within about 1.3 times the sum of the covalent radii, which at a saddle can be a mere contact. Energies count from the surface before the step, with any arriving gas far away. An imaginary wavenumber is from DFT's curvature along a direction that the optimiser's model gave, so its size is a lower limit. Stiff vibrations are the harmonic ones above 1300 cm⁻¹, of the atoms around the reacting bonds alone. Bader's charges are left out where their basins were doubtful, and on a slab with covalent bonds between like atoms, where their signs can mislead. Löwdin's are on another scale, and are too positive by the electrons that their orbitals miss, as their mean shows. A slab's gap and edges are those of the whole thin slab at its k-points, surface states and underside included, so they aren't the material's own. Those points omit Γ, so they can overstate even the slab's gap, and serve only to compare states. Where a molecule has no bound empty level, its LUMO is a state of its box. The dipole is the whole cell's, and is positive where its positive end is on top.", "in_order": [{"state": "the surface before the step", "is": "a minimum", "bonded_neighbours_Å": {"Si11": "Si12 2.32, Si23 2.37, Si27 2.37", "Si12": "Si11 2.32, Si28 2.39, Si24 2.39"}, "loewdin_charges_e": {"Si11": 0.21, "Si12": -0.12, "mean of all atoms": 0.04}, "gap_eV": {"r²SCAN+rVV10": 0.28, "HSE06-D3(BJ)": 0.64}, "band_edges_from_the_vacuum_eV": {"r²SCAN+rVV10": {"highest_filled": -5.19, "lowest_empty": -4.91}, "HSE06-D3(BJ)": {"highest_filled": -5.35, "lowest_empty": -4.71}}, "dipole_e_Å": -0.34}, {"state": "the arriving gas", "is": "a molecule of SiCH₆", "lengths_Å": {"Si145–H150": 1.48}, "stiff_vibrations_per_cm": [1457, 1458, 2216, 2217, 2221, 3039, 3117, 3118], "bonded_neighbours_Å": {"Si145": "H152 1.48, H151 1.48, H150 1.48, C146 1.87", "H150": "Si145 1.48"}, "loewdin_charges_e": {"Si145": 0.74, "H150": -0.1, "mean of all atoms": 0.04}, "homo_lumo_gap_eV": {"r²SCAN+rVV10": 8.06, "HSE06-D3(BJ)": 8.33}}, {"state": "the adsorbed complex", "is": "a minimum off the path, the lowest that was found with the gas whole, which may lie at another site", "energy_eV": -0.62, "lengths_Å": {"Si145–H150": 1.57, "H150–Si11": 1.75, "Si145–Si11": 3.07}, "stiff_vibrations_per_cm": [1430, 1433, 1833, 2240, 2260, 3025, 3106, 3120], "bonded_neighbours_Å": {"Si11": "H150 1.75, Si27 2.38, Si23 2.39, Si12 2.41", "Si145": "H151 1.48, H152 1.48, H150 1.57, C146 1.85", "H150": "Si145 1.57, Si11 1.75"}, "loewdin_charges_e": {"Si11": 0.24, "Si145": 0.87, "H150": -0.09, "mean of all atoms": 0.04}, "gap_eV": {"r²SCAN+rVV10": 0.3, "HSE06-D3(BJ)": 0.65}, "dipole_e_Å": 0.09}, {"state": "the path's start", "is": "a minimum", "energy_eV": -0.57, "lengths_Å": {"Si145–Si12": 3.73, "H150–Si11": 1.73, "Si145–H150": 1.57}}, {"state": "the saddle", "is": "a saddle", "energy_eV": -0.38, "lengths_Å": {"Si145–Si12": 2.86, "H150–Si11": 1.6, "Si145–H150": 1.72}, "angles_deg": {"H150–Si145–Si12": 79, "Si145–H150–Si11": 118}, "imaginary_wavenumber_per_cm": 133, "stiff_vibrations_per_cm": [1434, 1448, 1728, 2130, 2222, 3017, 3092, 3135], "bonded_neighbours_Å": {"Si11": "H150 1.60, Si23 2.39, Si27 2.39, Si12 2.39, Si145 2.85", "Si12": "Si11 2.39, Si24 2.40, Si28 2.40, Si145 2.86", "Si145": "H151 1.48, H152 1.50, H150 1.72, C146 1.86, Si11 2.85, Si12 2.86", "H150": "Si11 1.60, Si145 1.72"}, "loewdin_charges_e": {"Si11": 0.21, "Si12": -0.18, "Si145": 0.81, "H150": -0.05, "mean of all atoms": 0.04}, "gap_eV": {"r²SCAN+rVV10": 0.33, "HSE06-D3(BJ)": 0.68}, "dipole_e_Å": 0.05}, {"state": "the path's end", "is": "a minimum", "energy_eV": -2.4, "lengths_Å": {"Si145–Si12": 2.35, "H150–Si11": 1.49, "Si145–H150": 3.93}, "stiff_vibrations_per_cm": [1449, 1451, 2154, 2176, 2199, 3020, 3101, 3111], "bonded_neighbours_Å": {"Si11": "H150 1.49, Si27 2.39, Si23 2.39, Si12 2.42", "Si12": "Si145 2.35, Si24 2.38, Si28 2.39, Si11 2.42", "Si145": "H152 1.49, H151 1.49, C146 1.87, Si12 2.35", "H150": "Si11 1.49"}, "loewdin_charges_e": {"Si11": 0.15, "Si12": 0.01, "Si145": 0.62, "H150": -0.04, "mean of all atoms": 0.04}, "gap_eV": {"r²SCAN+rVV10": 0.33, "HSE06-D3(BJ)": 0.68}, "dipole_e_Å": -0.13}]}, "structures": {"about": "Positions in Å of the reacting groups and the atoms that hold them, with the vacuum along +z. The slab is periodic in its plane, so two bonded atoms may be printed a cell apart. The minima and saddles are r²SCAN+rVV10's.", "the path's start": "Si11 8.87 7.92 14.50; Si12 11.20 7.92 15.08; Si23 8.06 5.86 13.60; Si24 11.74 6.06 13.64; Si27 8.06 9.97 13.60; Si28 11.75 9.77 13.64; Si145 8.38 7.74 17.51; C146 9.21 9.25 18.16; H147 10.22 9.34 17.77; H148 8.65 10.15 17.90; H149 9.27 9.19 19.25; H150 8.00 7.98 16.01; H151 9.17 6.49 17.54; H152 7.01 7.53 18.04", "the saddle": "Si11 8.80 7.91 14.54; Si12 11.16 7.92 14.96; Si23 8.05 5.85 13.60; Si24 11.75 6.02 13.62; Si27 8.06 9.99 13.61; Si28 11.76 9.82 13.62; Si145 9.52 7.73 17.29; C146 10.31 9.28 17.97; H147 11.38 9.30 17.78; H148 9.86 10.16 17.51; H149 10.11 9.33 19.04; H150 8.33 7.90 16.07; H151 10.18 6.41 17.37; H152 8.26 7.56 18.07", "the path's end": "Si11 8.65 7.93 14.77; Si12 11.07 7.92 14.81; Si23 8.06 5.91 13.62; Si24 11.75 5.99 13.59; Si27 8.06 9.93 13.62; Si28 11.75 9.85 13.57; Si145 12.03 8.03 16.95; C146 12.01 9.79 17.59; H147 12.67 10.42 16.99; H148 11.01 10.21 17.55; H149 12.35 9.83 18.62; H150 8.17 7.93 16.19; H151 13.43 7.53 16.84; H152 11.29 7.11 17.86"}, "run_times": ["relaxations with the learned potential PET-MAD and D3(BJ) (144 atoms): 67 s on 8 vCPUs (AMD EPYC).", "r²SCAN+rVV10 relaxation in our DFT code, with the learned potential PET-MAD choosing the steps, 6 runs (144 to 152 atoms): 81 to 242 s each on 16 vCPUs (AMD EPYC, Intel Xeon).", "r²SCAN+rVV10 single point in our DFT code, with a search for lower electronic states, 9 runs (144 to 152 atoms): 182 to 611 s each on 16 vCPUs (AMD EPYC, Intel Xeon).", "search for the step's paths with the learned potential PET-MAD and D3(BJ), 2 runs (152 to 166 atoms): 2,459 to 3,897 s each on 16 vCPUs (AMD EPYC).", "r²SCAN+rVV10 relaxation of a molecule in our DFT code, with the learned potential PET-MAD choosing the steps (8 atoms): 19 s on 8 vCPUs (AMD EPYC).", "r²SCAN+rVV10 single point of a molecule in our DFT code, with a search for lower electronic states (8 atoms): 18 s on 8 vCPUs (AMD EPYC).", "r²SCAN+rVV10 search for saddles and their ends in our DFT code, with the learned potential PET-MAD choosing the steps (152 atoms): 1,785 s on 16 vCPUs (Intel Xeon).", "rev-vdW-DF2 single point of a molecule in our DFT code, with a search for lower electronic states (8 atoms): 14 s on 8 vCPUs (AMD EPYC).", "RPBE single point of a molecule in our DFT code, with a search for lower electronic states (8 atoms): 9 s on 8 vCPUs (AMD EPYC).", "HSE06-D3(BJ) single point of a molecule in our DFT code, with a search for lower electronic states (8 atoms): 14 s on 8 vCPUs (AMD EPYC).", "rev-vdW-DF2 single point in our DFT code, with a search for lower electronic states (144 atoms): 142 s on 16 vCPUs (AMD EPYC).", "RPBE single point in our DFT code, with a search for lower electronic states (144 atoms): 128 s on 16 vCPUs (AMD EPYC).", "HSE06-D3(BJ) single point in our DFT code, with a search for lower electronic states (144 atoms): 27 s on one H200.", "rev-vdW-DF2 single points on 3 structures in our DFT code, with a search for lower electronic states (152 atoms): 433 s on 16 vCPUs (Intel Xeon).", "RPBE single points on 3 structures in our DFT code, with a search for lower electronic states (152 atoms): 543 s on 16 vCPUs (AMD EPYC).", "HSE06-D3(BJ) single points on 3 structures in our DFT code, with a search for lower electronic states (152 atoms): 67 s on one H200.", "r²SCAN+rVV10 force constants by finite differences in our DFT code, 4 runs (144 to 152 atoms): 516 to 1,671 s each on 16 vCPUs (AMD EPYC).", "r²SCAN+rVV10 force constants by finite differences in our DFT code (8 atoms): 98 s on 8 vCPUs (AMD EPYC)."]}